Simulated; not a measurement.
{"formula": "RbNpTeSe", "space_group": "R3m", "property": "magnetic ordering temperature, exchange couplings and magnons", "method": {"name": "r²SCAN+rVV10 fit to collinear orders' energies, with a classical Monte Carlo", "program": "The DFT code and UppASD 6.0.2", "known_error": "Our tests had too few crystals with such spins to give its error."}, "notes": ["These values belong to the calculated collinear order, which may well not be the real one, and another order would have others.", "The couplings are from the energies of collinear orders, with the relaxed crystal held. 14 runs were made, in cells of up to 16 atoms. The k-meshes have 16 to 49 points. The order's distortion, which is averaged out of the structure, is left out of these runs too. It lowers the calculated order, so the model can understate that order's stability and its ordering temperature.", "The Curie–Weiss temperature is much rougher than an ordering temperature, and can have the wrong sign where couplings compete.", "With the same couplings, quantum spins S would have mean-field and Curie–Weiss temperatures (S + 1)/S times as large as these classical ones.", "The remaining notes are on the crystal's structure and ground state.", "A partly filled 5f shell has several states in r²SCAN, and a calculation can end in one that is up to 0.1 eV per atom above the lowest, with another gap and another ranking of the magnetic orders.", "The ground state's moments on neptunium are the spins alone, without the orbital moments that spin–orbit coupling brings. The real moments on neptunium, and their order, may be quite different, or they may vanish.", "r²SCAN puts the filled 5f levels of neptunium too high and the empty ones too low, so the real gap may be much wider than r²SCAN's.", "With spin–orbit coupling a gap in r²SCAN+rVV10 is usually too narrow, so it needn't be nearer the real one than the gap without.", "r²SCAN+rVV10 can choose the wrong magnetic order, or give one to a crystal that really has none."], "caution": "Some of these results are doubtful; see the notes after them.", "values": {"neel_temperature_K": null}, "structure": {"cell": {"a": 4.443, "c": 24.89}, "sites": [["Rb", "3a", 0, 0, 0], ["Np", "3a", 0, 0, 0.1782], ["Te", "3a", 0, 0, 0.7706], ["Se", "3a", 0, 0, 0.5726]], "relaxed_in": "r²SCAN+rVV10", "starting_structure": "a calculated one from the Alexandria database"}, "ground_state": {"method": "r²SCAN+rVV10", "program": "dft", "energy_above_hull_meV_per_atom": 28, "magnetic_order": "antiferromagnetic"}, "notes_on_the_results": {"notes": ["The fit is too poor for any of the figures below to be given as a value. Such a misfit comes from couplings of more than two spins, from orbitals that are filled differently in different orders, or from longer couplings than could be fitted.", "They are fitted to E = −Σ J e·e over pairs of unit vectors, so a positive J favours parallel spins. There are 4 couplings, out to 8.9 Å, which take in those of longer bonds. Of the couplings, 3 are too small to tell from none, and taken as none. The fit misses the energies by 25 meV per spin, where those energies span 90 meV per spin. The spins are Np 4.0 μB, by the orders' net moments. Spin–orbit coupling is left out, and the functional describes the f moments of Np badly, so what follows may be far from the truth.", "The chief couplings in meV, each with the first atom's number of such neighbours and how their spins lie: Np–Np +4.80 (6 at 7.70 Å, 67% opposed).", "All of one atom's couplings add up to: Np −9.61 meV. In such a sum each counts as positive where it favours this order. In the model, parallel spins lie 19 meV per spin below this order, with the structure held.", "Cooled in UppASD, the model ends in a spiral or canted state, 19 meV per spin below this order. In that state the Np–Np pairs at 7.70 Å that are opposed in this order have a mean cosine of +1.00. The gain is under twice what the fit misses its own energies by, so it doesn't show which state is really lower.", "In a classical Monte Carlo (UppASD) the cooled state orders at 59 K, against 111 K in mean field. That state isn't the collinear order that was calculated. In one direction its order has next to no stiffness, since its layers or chains are hardly coupled or since couplings cancel, and a lone layer or chain of such spins never quite orders. So the Monte Carlo's figure is only an estimate: the temperature at which the order spreads across the finite sample that was simulated, or across one of its layers. Whether and where the real crystal orders would depend on its anisotropy and on quantum fluctuations, which are left out. The Curie–Weiss temperature is +111 K for these classical spins.", "The remaining notes are on the crystal's structure and ground state.", "In its magnetic order, a distortion shifts atoms by up to 0.01 Å, which is averaged out in the structure that is given."]}, "run_times": {"this_property": ["r²SCAN+rVV10 single point, 7 runs (16 atoms, spin-polarised): from 67 s (20 k-points) to 15 min (16 k-points) on 16 vCPUs (Intel Xeon), summing to 58 min.", "r²SCAN+rVV10 single point, 7 runs (spin-polarised): from 69 s (8 atoms, 49 k-points) to 8.2 min (8 atoms, 36 k-points) on 4 vCPUs (Intel Xeon), summing to 28 min.", "UppASD, classical Heisenberg Monte Carlo temperature scan with the model's ground state (4 spins and 12 couplings per cell, supercells of some thousands of spins): 26 s on 16 vCPUs (Intel Xeon).", "Together these used 17 vCPU-hours."]}}